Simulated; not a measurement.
{"material": "amorphous SiO₂/largely crystalline HfO₂ with an oxide layer of 75% Na and 25% Ga", "family": "dipole layers between amorphous silica and largely crystalline hafnia", "design": {"dopant": "Ga", "codopant": "Na", "share": 75}, "added_cations_1e14_per_cm2": {"Ga": 1.81, "Na": 5.44}, "method": "Learned potentials made this structure. NEP89 quenched the two films, and PET-MAD relaxed them, and then, with every mass set to 25 u, melted the middle of the stack at 5000 K, held it at 3200 K for 4.5 ps, cooled it to 1400 K in 9 ps and then to 100 K, and relaxed it. r²SCAN at 500 eV (PAW, Γ point, dipole correction) then relaxed it for up to 12 steps, towards 0.12 eV/Å. Atoms tagged 0 stayed where the potentials put them, and those tagged 2 moved as one body. The undoped stacks' and crystalline oxides' values were calculated beforehand in the DFT code, with the same PAW files. A threshold shift is the vacuum step of a blank, which is the same stack with a layer of HfO₂, less this stack's.", "check_against_measurements": "This method missed its check: for six elements, differences between mean shifts were 0.32 V off, where 0.25 was allowed and predicting no change gives 0.44. That supports a large change's direction, and not its size. The other quantities are unchecked. No measured shift was compared for Ga. No measured shift was compared for Na.", "limits": "There is no silicon channel, gate metal or fixed charge, and the layer was put at the interface by hand. The potentials have no explicit long-range electrostatics. PET-MAD's energies favour large dipoles more than r²SCAN's do, so it probably exaggerates differences between layers. The slab's free faces can set its gap. The melt's height is fixed by an assumed volume for each oxide, which the added thickness mostly repeats.", "note": "This is one small glass. Its step scatters from glass to glass by 0.6 to 1.2 V, depending on the layer, so only the mean of many is a prediction. A state's shares are as the DFT code divides it among the atoms, and another division would give other shares.", "zero_of_the_shifts": "The blank only adds HfO₂ to HfO₂, which should shift nothing, yet its vacuum step lies 0.26 ± 0.05 V from that of the stack with no layer, for an unknown cause. So the zero of these shifts is unsure by about that much, and those from the blank were mostly more negative than the measured ones.", "threshold_shift_of_all_cells_V": {"mean": -1.174, "standard_error": 0.081, "cells": 125, "mean_from_the_stack_with_no_layer": -0.91}, "r2SCAN": {"vacuum_step_hafnia_less_silica_eV": 0.857, "slab_gap_eV": 3.008, "highest_filled_state_shares": {"Si": 0.0, "O": 0.96, "Hf": 0.04, "Ga": 0.01, "Na": 0.0}, "lowest_empty_state_shares": {"Si": 0.23, "O": 0.71, "Hf": 0.0, "Ga": 0.01, "Na": 0.05}, "threshold_shift_V": -3.259, "largest_force_left_eV_per_angstrom": 0.06, "dopants": {"Ga": {"effective_coordination_number": 4.46, "oxygen_bond_angstrom": 1.876, "share_of_its_oxygens_on_Si": 0.33, "share_of_its_oxygens_on_Hf": 0.67}, "Na": {"effective_coordination_number": 3.98, "oxygen_bond_angstrom": 2.358, "share_of_its_oxygens_on_Si": 0.67, "share_of_its_oxygens_on_Hf": 0.54}}, "Si_O_Si_bridges": 41, "oxygens_on_one_Si": 14, "O_O_bonds": 0}, "structure_from_the_learned_potentials": {"cell_angstrom": [10.5, 10.5, 28.0], "elements": "Si O O O O O Si Si Si O O Si O O O O Si O Si O O Si Si O O O Si O O Si O O Si Si O Si O Si O O Si Si Si O O O O O Si O O O O O O O O O Si O O O Si O Si O Si O O O Si O Hf Hf Hf O O O O O O O O O O O O Hf Hf Hf O O Hf Hf Hf O Hf Hf O Hf Hf O O O O O Hf O O O Hf Hf O Hf O O O Hf O Hf O O O O O O O O Hf O O O O O O Hf Hf Hf O Hf O O O O O Ga Na Na O Na Na Ga O Na Na O O O", "tags": "11100010111010010101100000010100011110001100100101010010101101101001010122221122211221111112112221212121112211112111221221111222221221212221112211111111111111", "positions_angstrom": [[9.598, 5.693, 11.014], [8.992, 5.021, 9.662], [3.954, 0.236, 9.207], [1.648, 9.165, 5.505], [3.771, 7.743, 5.127], [7.476, 1.032, 5.768], [0.816, 9.135, 14.002], [8.667, 5.42, 8.181], [5.363, 6.224, 14.521], [0.195, 9.876, 12.584], [4.504, 1.841, 12.197], [5.131, 8.196, 5.914], [2.042, 8.249, 13.449], [7.151, 5.95, 8.061], [3.136, 3.356, 7.07], [6.099, 5.85, 13.094], [9.757, 3.975, 6.158], [9.937, 7.217, 10.857], [4.71, 3.02, 7.042], [2.708, 3.628, 11.868], [1.953, 4.284, 9.314], [0.182, 9.459, 6.121], [2.316, 7.725, 5.823], [6.136, 0.165, 7.79], [9.752, 8.157, 5.783], [8.655, 4.036, 7.347], [6.038, 0.501, 6.23], [1.909, 1.24, 11.895], [9.465, 2.635, 5.353], [1.849, 4.648, 10.945], [4.958, 1.707, 6.104], [1.26, 6.576, 5.404], [10.224, 6.617, 5.968], [3.605, 9.498, 10.24], [3.782, 6.296, 14.285], [2.961, 2.238, 12.636], [2.026, 9.524, 10.587], [5.891, 5.716, 7.072], [1.317, 1.88, 8.372], [0.708, 3.971, 6.876], [5.34, 1.092, 8.923], [7.67, 6.352, 13.169], [0.189, 0.71, 8.53], [9.818, 6.382, 7.54], [7.386, 2.58, 14.118], [0.458, 9.828, 7.696], [9.933, 0.17, 5.405], [2.872, 2.221, 14.222], [9.016, 1.282, 6.121], [8.352, 5.42, 12.041], [6.062, 6.858, 5.898], [10.466, 0.397, 10.121], [9.345, 1.273, 7.742], [4.539, 5.926, 7.964], [3.718, 7.956, 9.712], [2.402, 7.455, 7.433], [5.829, 0.664, 15.205], [9.585, 5.311, 5.23], [1.014, 0.04, 11.366], [2.421, 6.094, 11.368], [4.741, 8.423, 7.484], [4.586, 9.758, 11.506], [7.065, 0.978, 14.238], [5.104, 2.772, 8.586], [5.456, 0.623, 11.736], [5.697, 9.625, 5.407], [1.774, 3.389, 7.941], [0.286, 4.617, 11.368], [5.662, 4.224, 6.472], [8.204, 5.806, 14.602], [3.788, 7.325, 8.24], [6.152, 1.075, 10.317], [4.328, 4.464, 22.433], [7.828, 9.716, 22.452], [6.078, 1.799, 21.337], [7.828, 0.684, 21.059], [7.817, 7.935, 13.182], [7.416, 9.656, 16.993], [6.079, 8.422, 22.821], [4.329, 3.211, 20.849], [7.831, 8.466, 20.866], [6.04, 7.579, 15.165], [3.981, 10.133, 16.8], [6.076, 5.611, 22.866], [6.074, 0.365, 22.873], [4.288, 2.186, 16.975], [6.092, 2.163, 19.067], [7.928, 8.605, 15.247], [3.991, 8.893, 18.552], [5.854, 6.136, 17.552], [10.005, 9.634, 18.47], [4.328, 0.683, 21.051], [8.098, 3.182, 18.725], [0.869, 5.318, 18.838], [4.327, 9.718, 22.448], [0.827, 0.685, 21.052], [0.828, 4.465, 22.439], [7.65, 3.925, 15.696], [4.33, 8.463, 20.865], [5.935, 0.765, 17.316], [7.826, 4.464, 22.437], [4.288, 7.402, 17.319], [2.578, 0.368, 22.869], [9.585, 4.126, 15.85], [6.553, 7.298, 19.024], [4.913, 4.888, 18.579], [2.579, 7.054, 21.346], [9.574, 3.172, 22.812], [2.329, 4.175, 18.232], [2.568, 1.732, 19.307], [4.001, 3.164, 18.713], [0.817, 0.822, 18.71], [9.581, 8.424, 22.822], [8.203, 8.458, 18.499], [5.606, 9.979, 18.805], [10.106, 8.29, 14.742], [7.828, 5.939, 21.053], [9.577, 1.802, 21.341], [2.25, 7.075, 19.265], [9.579, 7.055, 21.347], [2.58, 5.612, 22.866], [2.087, 9.655, 18.642], [9.55, 1.739, 19.207], [1.217, 1.506, 16.919], [7.406, 4.719, 17.552], [2.579, 3.172, 22.804], [0.823, 3.212, 20.855], [9.579, 0.367, 22.873], [2.578, 1.801, 21.335], [7.827, 3.212, 20.852], [8.573, 7.403, 16.766], [9.578, 5.612, 22.867], [0.829, 5.937, 21.053], [0.805, 6.284, 17.102], [0.828, 8.462, 20.865], [10.129, 6.063, 15.559], [0.828, 9.719, 22.448], [6.078, 7.054, 21.345], [6.076, 3.17, 22.806], [2.835, 1.046, 15.909], [7.644, 2.187, 16.904], [9.687, 4.358, 18.875], [4.329, 5.937, 21.048], [2.578, 8.424, 22.819], [5.718, 5.048, 15.602], [0.803, 8.31, 18.953], [3.751, 8.467, 15.259], [6.545, 3.668, 12.2], [8.337, 0.031, 14.595], [9.753, 1.431, 15.794], [2.69, 5.078, 16.069], [2.262, 6.473, 13.18], [6.691, 0.433, 12.707], [8.764, 9.085, 11.628], [0.883, 7.788, 9.351], [9.762, 7.166, 19.249], [1.026, 5.689, 14.257], [1.553, 10.247, 14.916]]}, "structure_after_r2SCAN": {"cell_angstrom": [10.5, 10.5, 28.0], "elements": "Si O O O O O Si Si Si O O Si O O O O Si O Si O O Si Si O O O Si O O Si O O Si Si O Si O Si O O Si Si Si O O O O O Si O O O O O O O O O Si O O O Si O Si O Si O O O Si O Hf Hf Hf O O O O O O O O O O O O Hf Hf Hf O O Hf Hf Hf O Hf Hf O Hf Hf O O O O O Hf O O O Hf Hf O Hf O O O Hf O Hf O O O O O O O O Hf O O O O O O Hf Hf Hf O Hf O O O O O Ga Na Na O Na Na Ga O Na Na O O O", "tags": "11100010111010010101100000010100011110001100100101010010101101101001010122221122211221111112112221212121112211112111221221111222221221212221112211111111111111", "positions_angstrom": [[9.554, 5.628, 11.039], [8.964, 4.997, 9.657], [3.943, 0.238, 9.184], [1.648, 9.165, 5.505], [3.771, 7.743, 5.127], [7.476, 1.032, 5.768], [0.723, 9.133, 13.963], [8.667, 5.42, 8.181], [5.282, 6.273, 14.441], [0.113, 9.904, 12.546], [4.46, 1.812, 12.142], [5.131, 8.196, 5.914], [1.931, 8.264, 13.336], [7.151, 5.95, 8.061], [3.136, 3.356, 7.07], [6.02, 5.88, 13.013], [9.757, 3.975, 6.158], [9.91, 7.149, 10.888], [4.71, 3.02, 7.042], [2.719, 3.643, 11.86], [1.94, 4.283, 9.305], [0.182, 9.459, 6.121], [2.316, 7.725, 5.823], [6.136, 0.165, 7.79], [9.752, 8.157, 5.783], [8.655, 4.036, 7.347], [6.038, 0.501, 6.23], [1.846, 1.292, 11.847], [9.465, 2.635, 5.353], [1.808, 4.614, 10.949], [4.958, 1.707, 6.104], [1.26, 6.576, 5.404], [10.224, 6.617, 5.968], [3.585, 9.52, 10.238], [3.702, 6.367, 14.219], [2.933, 2.232, 12.614], [2.014, 9.562, 10.596], [5.891, 5.716, 7.072], [1.317, 1.88, 8.372], [0.708, 3.971, 6.876], [5.337, 1.092, 8.928], [7.598, 6.364, 13.125], [0.189, 0.71, 8.53], [9.818, 6.382, 7.54], [7.26, 2.579, 14.078], [0.458, 9.828, 7.696], [9.933, 0.17, 5.405], [2.824, 2.181, 14.186], [9.016, 1.282, 6.121], [8.291, 5.373, 12.035], [6.062, 6.858, 5.898], [10.436, 0.413, 10.106], [9.345, 1.273, 7.742], [4.539, 5.926, 7.964], [3.684, 7.969, 9.703], [2.402, 7.455, 7.433], [5.734, 0.603, 15.153], [9.585, 5.311, 5.23], [0.968, 0.066, 11.361], [2.322, 6.091, 11.334], [4.741, 8.423, 7.484], [4.589, 9.738, 11.482], [6.996, 0.974, 14.242], [5.104, 2.772, 8.586], [5.45, 0.609, 11.729], [5.697, 9.625, 5.407], [1.774, 3.389, 7.941], [0.241, 4.532, 11.35], [5.662, 4.224, 6.472], [8.088, 5.824, 14.568], [3.788, 7.325, 8.24], [6.153, 1.055, 10.308], [4.167, 4.445, 22.378], [7.667, 9.697, 22.396], [5.916, 1.78, 21.282], [7.667, 0.665, 21.004], [7.779, 7.938, 13.102], [7.272, 9.625, 16.965], [5.918, 8.403, 22.766], [4.168, 3.192, 20.794], [7.67, 8.446, 20.811], [5.958, 7.642, 15.038], [3.832, 10.117, 16.737], [5.914, 5.592, 22.811], [5.913, 0.346, 22.818], [4.148, 2.168, 16.934], [5.935, 2.126, 19.012], [7.85, 8.627, 15.214], [3.806, 8.828, 18.463], [5.757, 6.118, 17.506], [9.833, 9.613, 18.462], [4.167, 0.664, 20.996], [7.931, 3.122, 18.68], [0.664, 5.287, 18.835], [4.166, 9.699, 22.393], [0.666, 0.666, 20.997], [0.666, 4.446, 22.384], [7.506, 3.925, 15.663], [4.169, 8.444, 20.81], [5.768, 0.725, 17.286], [7.665, 4.444, 22.382], [4.17, 7.37, 17.181], [2.416, 0.349, 22.814], [9.451, 4.096, 15.756], [6.395, 7.274, 18.978], [4.732, 4.876, 18.442], [2.418, 7.035, 21.291], [9.413, 3.153, 22.757], [2.163, 4.18, 18.258], [2.406, 1.702, 19.243], [3.827, 3.147, 18.673], [0.648, 0.805, 18.66], [9.42, 8.405, 22.767], [8.066, 8.441, 18.463], [5.402, 9.937, 18.747], [10.024, 8.282, 14.694], [7.667, 5.92, 20.998], [9.416, 1.783, 21.286], [2.127, 7.087, 19.195], [9.418, 7.036, 21.292], [2.418, 5.593, 22.811], [1.918, 9.638, 18.538], [9.378, 1.709, 19.151], [1.049, 1.497, 16.869], [7.271, 4.698, 17.506], [2.418, 3.153, 22.749], [0.662, 3.193, 20.8], [9.418, 0.348, 22.818], [2.417, 1.782, 21.28], [7.666, 3.193, 20.796], [8.454, 7.399, 16.709], [9.416, 5.593, 22.812], [0.668, 5.918, 20.998], [0.641, 6.261, 17.079], [0.667, 8.443, 20.81], [10.022, 6.029, 15.512], [0.667, 9.7, 22.392], [5.917, 7.035, 21.29], [5.915, 3.151, 22.751], [2.692, 1.06, 15.904], [7.486, 2.184, 16.836], [9.514, 4.314, 18.805], [4.168, 5.918, 20.993], [2.417, 8.405, 22.764], [5.626, 5.097, 15.518], [0.651, 8.292, 18.898], [3.799, 8.616, 15.076], [6.49, 3.692, 12.198], [8.292, 0.072, 14.614], [9.721, 1.665, 15.594], [2.746, 5.613, 16.423], [2.168, 6.479, 13.178], [6.674, 0.413, 12.697], [8.756, 9.03, 11.545], [1.206, 7.555, 9.83], [9.619, 7.126, 19.196], [0.903, 5.689, 14.185], [1.47, 10.239, 14.859]]}, "run_times": ["melt and quench of 2 cells with the learned potential PET-MAD, 64 runs (158 atoms): 2,685 to 6,241 s each on 4 vCPUs (AMD EPYC, Intel Xeon).", "r²SCAN relaxation, 125 runs (158 atoms): 138 to 780 s each on 16 vCPUs (AMD EPYC, Intel Xeon).", "HSE06 single point, 4 runs (158 atoms): 514 to 1,085 s each on 16 vCPUs (AMD EPYC, Intel Xeon)."]}